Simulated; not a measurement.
{"formula": "TiV15O24", "space_group": "P1", "property": "refractive index and optical absorption", "method": {"name": "r²SCAN+U by independent particles, moved to HSE06's gap, without excitons, local fields, phonons or spin–orbit coupling", "program": "dft", "known_error": "We have no test on magnets, and in our tests on 54 other crystals with direct gaps over 1.2 eV, it missed the refractive index measured below the gap by 3% on average."}, "notes": ["Those differ slightly, which adds to the error of any difference between the runs, and can by itself fail a check.", "But for a few atoms, the crystal's cell is nearly 4 copies of a smaller one. The smaller cell's bands and phonon branches are folded into this one's zone, so a gap may be direct, or a state or mode lie at Γ, only by that folding.", "HSE06 can hold up moments and open a false gap in a compound that is really a metal, as many with one d electron or a mixed valence are.", "The onsets share the error of HSE06's gap. In our tests on seven magnetic oxides of Ti or V, HSE06's gap was 0.9 to 2.2 eV wider than the measured one.", "Coordinates of k are in the reciprocal axes of the conventional cell.", "The remaining notes are on the crystal's structure and ground state.", "In our tests on oxides, the gap in r²SCAN with a U missed measured ones by 0.5 eV on average, and was about as often too wide as too narrow.", "r²SCAN+U can choose the wrong magnetic order, or give one to a crystal that really has none."], "caution": "Some of these results are doubtful; see the notes after them.", "structure": {"cell": {"a": 5.462, "b": 8.994, "c": 8.998, "alpha": 68, "beta": 84.25, "gamma": 84.41}, "sites": [["Ti", "1a", 0.0021, 0.0034, 0.0002], ["V", "1a", 0.0042, 0.5036, 0.504], ["V", "1a", 0.0092, 0.2542, 0.2535], ["V", "1a", 0.0162, 0.7558, 0.7542], ["V", "1a", 0.407, 0.1078, 0.1012], ["V", "1a", 0.4026, 0.8511, 0.8496], ["V", "1a", 0.404, 0.3541, 0.353], ["V", "1a", 0.4023, 0.5995, 0.6045], ["V", "1a", 0.5065, 0.2521, 0.7523], ["V", "1a", 0.507, 0.5069, 0.0026], ["V", "1a", 0.5068, 0.7543, 0.255], ["V", "1a", 0.512, 0.0033, 0.5035], ["V", "1a", 0.901, 0.6018, 0.1043], ["V", "1a", 0.9066, 0.0989, 0.6008], ["V", "1a", 0.9059, 0.3557, 0.853], ["V", "1a", 0.9066, 0.8521, 0.3556], ["O", "1a", 0.047, 0.8076, 0.9624], ["O", "1a", 0.0537, 0.2032, 0.0574], ["O", "1a", 0.0531, 0.3, 0.4545], ["O", "1a", 0.0583, 0.7037, 0.5556], ["O", "1a", 0.1964, 0.393, 0.7085], ["O", "1a", 0.207, 0.4614, 0.1461], ["O", "1a", 0.2092, 0.9605, 0.6453], ["O", "1a", 0.2081, 0.9, 0.2064], ["O", "1a", 0.3534, 0.0549, 0.9033], ["O", "1a", 0.3563, 0.5489, 0.4038], ["O", "1a", 0.3658, 0.6453, 0.8035], ["O", "1a", 0.3615, 0.1525, 0.3033], ["O", "1a", 0.5513, 0.3024, 0.954], ["O", "1a", 0.5573, 0.2082, 0.5556], ["O", "1a", 0.5588, 0.8022, 0.4526], ["O", "1a", 0.5551, 0.7071, 0.0583], ["O", "1a", 0.7065, 0.3978, 0.2076], ["O", "1a", 0.7025, 0.455, 0.6485], ["O", "1a", 0.7085, 0.9009, 0.7054], ["O", "1a", 0.7138, 0.9615, 0.1436], ["O", "1a", 0.859, 0.6497, 0.3062], ["O", "1a", 0.8597, 0.0501, 0.3983], ["O", "1a", 0.8559, 0.5502, 0.9027], ["O", "1a", 0.8635, 0.145, 0.812]], "relaxed_in": "r²SCAN+U (U = 1.4 eV on Ti and 1 eV on V)", "starting_structure": "a calculated one from the Materials Project"}, "values": {"refractive_index_at_long_wavelengths": 2.75, "electronic_permittivity": 7.57, "refractive_index_at_589_nm": 2.89, "refractive_index_at_589_nm_by_polarisation": {"at 38° from b": 2.45, "at 35° from a": 3.05, "at 56° from c": 3.16}, "birefringence_at_long_wavelengths": 0.222, "birefringence_at_589_nm": 0.708, "abbe_number": null, "onset_of_direct_absorption_at_1_per_μm_eV": 1.24, "onset_above_band_gap_eV": 0.42, "onset_of_direct_absorption_at_10_per_μm_eV": 1.76, "direct_absorption_at_589_nm_per_μm": 21, "efficiency_of_an_ideal_solar_cell_0.5_μm_thick_by_direct_absorption_percent": 18.4}, "ground_state": {"method": "r²SCAN+U", "program": "dft", "energy_above_hull_meV_per_atom": 6, "magnetic_order": "ferrimagnetic", "kind_of_order_is_decided_in_this_method": false}, "notes_on_the_results": {"notes": ["Every transition is moved up by 0.64 eV, which makes the least direct gap 1.24 eV, as in HSE06. The band gap in HSE06 is 0.82 eV, and without phonons nothing is absorbed between the two.", "The transition across r²SCAN+U's least direct gap, at the zone-boundary point k = (0.5, 0, 0.5), is weak: its Kane energy 2|p|²/m is 0.17 eV, as a mean over polarisations. No transition at that point up to 3.0 eV higher has a mean Kane energy of 1 eV.", "Some polarisation reaches 1 per μm at 1.24 eV, and at 1.45 eV all of them do, a spread of 0.22 eV. The first polarisation lies at 5° from a and the last at 55° from b, 87° apart.", "Up to 8 eV, the mean ε₂, smoothed, has peaks of 5.8 at 2.2 eV, 3.9 at 5.3 eV and 6.7 at 7.8 eV.", "Light of 589 nm lies above the direct gap, so the index there is the real part of a complex one, which we haven't tested and which can change fast with the wavelength. The mean index doesn't rise from 656 nm to 486, where it is 3.02 and 2.50, so it has no Abbe number.", "The mean indices, the absorption, its onsets and the efficiency are from n and k averaged over the three principal polarisations, whose permittivities are the eigenvalues of the complex tensor. The electronic permittivity is the mean of those eigenvalues in the static limit, and so needn't be the mean index squared. At 589 nm the three polarisations have indices of 2.54, 2.98 and 3.14, and coefficients 4πk/λ of 21, 23 and 20 per μm. The principal polarisations aren't all linear here, so their indices differ from those of linear ones, which give the birefringence. The onsets that are given for single polarisations are for linear ones, which needn't be these. Where the polarisations differ much, a real film or powder can be far from their mean, depending on its grains' size and orientation.", "Sunlight (AM1.5G) offers 53.4 mA/cm² above the band gap of 0.82 eV, of which a film 500 nm thick on a mirror, with no reflection at its front, absorbs 38.1 by direct transitions. With only the radiative loss of a perfect absorber with that gap, a film's efficiency would be 18.4%. That is as uncertain as the absorption near the edge.", "The shift exceeds the gap that it corrects, so the strength of the absorption near the edge is uncertain. Where that absorption is strong, the index is uncertain too, even at long wavelengths. In a magnet one shift for all transitions is crude, and those within an ion's own shell, which colour many such crystals, are missing.", "The remaining notes are on the crystal's structure and ground state.", "The magnetic order is undecided, since the runs disagree on how the lowest states rank.", "Against the structure on which the magnetic orders were first compared, the lowest one's relaxation shifts atoms by up to 0.07 Å."]}, "run_times": {"this_property": ["HSE06 single point with band energies (40 atoms, 16 k-points, bands at 1 k-point, spin-polarised): 5.6 min on 16 vCPUs (AMD EPYC).", "PBEsol+U single point, 2 runs (40 atoms, 8 k-points, spin-polarised): 36 to 46 s each on 4 vCPUs (AMD EPYC).", "PBEsol+U search for the lowest filling of the orbitals (40 atoms, 8 k-points, spin-polarised, light settings): 1.8 min on 16 vCPUs (AMD EPYC).", "HSE06 single point with band energies (40 atoms, 16 k-points, bands at 1 k-point, spin-polarised): 45 min on 16 vCPUs (AMD EPYC).", "r²SCAN+U single point with independent-particle optics, 2 runs (40 atoms, 120 k-points, spin-polarised): 11 min (1 k-point for the optics, 129 empty bands) and 93 min (178 empty bands) on 16 vCPUs (AMD EPYC).", "Together these used 42 vCPU-hours."]}}